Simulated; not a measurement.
{"formula": "CsLiCN2", "space_group": "P2/c", "property": "point defect", "of": {"defect": "interstitial H"}, "method": {"name": "r²SCAN supercell at one k-point, searched from several starting structures in PBEsol, corrected for its size, and set against HSE06's band edges", "program": "VASP 6.6.1, with our DFT code for the band edges and the permittivity, and pydefect 0.10.1 for the correction", "known_error": "Hydrogen's levels were 0.07 eV from measured ones on average in eight semiconductors, though in wide gaps it came out deep where a shallow state is also seen; formation energies were 0.5 eV off for Schottky and Frenkel pairs, nearly all in halides, and a like calculation of neutral oxygen vacancies was 0.8 eV off."}, "notes": ["Charges from +1 to −1 were calculated, in a supercell of 60 atoms whose images lie 10.2 Å apart. There, at one mean-value k-point, away from Γ, VASP relaxed eight defect structures with PBEsol, and then, with r²SCAN, the best at each charge that the defect held. A relaxation stops, often at its first step in the second functional, once it is predicted to gain under 4 meV more in the first or 8 meV in the second, and that gain is counted. One that runs out of steps may have up to 50 meV left. The size correction (after Kumagai and Oba) uses a static permittivity of 9 to 49 by axis.", "Only its likeliest places were calculated, so a lower one may have been missed. Only the nearest neighbours are listed, so longer bonds may be left out. HSE06 often makes so wide a gap too narrow, by a few tenths of an eV or, in the widest, by over 2 eV, so levels may lie further from one edge or both than is given, and one just inside the true gap may be missed. The edges' error also passes into the formation energies of charged states, and of those with a shallow or localised carrier.", "The remaining notes are on the crystal's structure and ground state.", "The gap in r²SCAN is typically 20 to 30% too narrow, by our tests."], "values": {"host_band_gap_eV": 4.01, "stable_charges": [1, -1], "transition_levels": [{"charges": "+1/-1", "above_valence_band_eV": 2.23, "below_conduction_band_eV": 1.78}], "formation_energy_with_fermi_level_at_valence_band_top_eV": {"+1": -0.26, "0": 2.78, "-1": 4.2}, "formation_energy_with_fermi_level_in_mid_gap_eV": 1.74, "growth_for_these_energies": {"favours_the_defect": "most", "chemical_potentials_from_elements_at_0_K_eV": {"H": -0.71}, "in_equilibrium_with": ["H₂ gas at 1000 K and 1 bar"]}}, "structure": {"cell": {"a": 6.224, "b": 4.709, "c": 5.969, "beta": 112.86}, "sites": [["Cs", "2e", 0, 0.2414, 0.25], ["Li", "2f", 0.5, 0.9938, 0.25], ["C", "2b", 0.5, 0.5, 0], ["N", "4g", 0.377, 0.2849, 0.9515]], "relaxed_in": "r²SCAN", "starting_structure": "a calculated one from the Alexandria database"}, "ground_state": {"method": "r²SCAN", "program": "our DFT code", "energy_above_hull_meV_per_atom": 51, "magnetic_order": "none"}, "notes_on_the_results": {"notes": ["Aligned by the mean electrostatic potential, HSE06's valence-band top lies 0.50 eV below r²SCAN's, and its conduction-band bottom 0.13 eV above r²SCAN's, whose gap is 3.38 eV with the supercell's settings. Unless it is said below, a deep level stays put while those edges move, so its depth changes by that edge's shift.", "The level (+1/−1) takes more than one electron at once (negative U), and there the charge 0 lies 0.81 eV higher.", "At a charge of +1, it has 1 N at 1.03 Å. At a charge of −1, it has 1 Li at 1.90 Å and 2 Cs at 2.56 Å, and 4 Cs atoms have moved 0.6 to 0.7 Å off their sites.", "In r²SCAN the lowest state at a charge of −1 came from the proton's own structure, and lies 0.11 eV below the best from the other starting structures.", "H₂ is taken as no richer than at 1000 K and 1 bar, and all else is at 0 K. With the Fermi level less than 0.26 eV above the valence-band top its energy is below zero, so it would form until it had pushed the Fermi level back."]}, "run_times": {"this_property": ["Our DFT code, r²SCAN single point (10 atoms, 60 k-points): 9 s on 4 vCPUs (Intel Xeon).", "Our DFT code, HSE06 single point with band energies (10 atoms, 36 k-points, bands at 5 k-points): 46 s on 16 vCPUs (Intel Xeon).", "Our DFT code, r²SCAN single point with band energies (10 atoms, 126 k-points, bands at 4 k-points): 10 s on 4 vCPUs (Intel Xeon).", "Our DFT code, r²SCAN DFPT Γ-point phonons, permittivity and Born charges with their ground state (10 atoms, 60 k-points, further k-points of its own for the field's response): 19 s on 16 vCPUs (Intel Xeon).", "pydefect, finite-size charge corrections, 9 runs: 2 to 3 s each on 4 vCPUs (AMD EPYC), summing to 23 s.", "Its runs, timed or not, include those on the perfect crystal, and any on an element, but not those behind its hull of competing phases."]}}